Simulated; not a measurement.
{"formula": "Ca2MnRh3As4", "space_group": "P-4m2", "property": "magnetic ground state among collinear orders", "method": {"name": "r²SCAN", "program": "dft", "known_error": "On metals of V to Ni other than oxides and halides in our tests, it told rightly whether a magnet has a net moment or is an antiferromagnet in 82 of 96, made strong magnets' net moments 14% too large on average, and gave moments to 13 of 22 that have no magnetic order. Its competing phases and elements may have used any of our builds. Put on one zero, their energies agreed within 0.13 meV per atom in nine of ten, but about one magnetic run in fifty ended in another state."}, "notes": ["The moments are spins alone, and a site's is that within a sphere whose radius is about 0.4 of its atom's shortest bond.", "A label such as Rh2 counts that element's sites, in the structure's order.", "Plain r²SCAN's moments in the antiferromagnetic metals that we tested were about right where the measured ones are large, but 1 to 2 μB too high where those are about 2 μB or less. Plain r²SCAN also gives moments, small or large, to many metals that have no magnetic order."], "caution": "Some of these results are doubtful; see the notes after them.", "structure": {"cell": {"a": 4.237, "c": 10.195}, "sites": [["Ca", "2g", 0, 0.5, 0.2569], ["Mn", "1a", 0, 0, 0], ["Rh", "1b", 0.5, 0.5, 0], ["Rh", "2g", 0, 0.5, 0.6182], ["As", "1c", 0.5, 0.5, 0.5], ["As", "1d", 0, 0, 0.5], ["As", "2g", 0, 0.5, 0.8597]], "relaxed_in": "r²SCAN", "starting_structure": "a calculated one from the Alexandria database"}, "values": {"magnetic_order": "antiferromagnetic", "kind_of_order_is_decided_in_this_method": true, "net_moment_μB_per_formula_unit": 0.0, "site_moments_μB": {"Mn": [3.78, -3.78], "Rh2": [0.04, -0.04, 0.0], "As3": [0.06, -0.06, 0.0]}, "list_of_orders": [{"order": "the ground state's order (spins opposed in half of the Mn–Mn pairs at 4.25 Å and all at 10.15 Å)", "energy_meV_per_magnetic_atom": -21}, {"order": "spins opposed in half of the Mn–Mn pairs at 4.25 Å and half at 10.15 Å", "energy_meV_per_magnetic_atom": -20}, {"order": "spins opposed in half of the Mn–Mn pairs at 4.25 Å and none at 10.15 Å", "energy_meV_per_magnetic_atom": -19.2}, {"order": "spins opposed in none of the Mn–Mn pairs at 4.25 Å and all at 10.15 Å", "energy_meV_per_magnetic_atom": -11.3}, {"order": "parallel spins", "energy_meV_per_magnetic_atom": 0}, {"order": "spins opposed in all of the Mn–Mn pairs at 4.25 Å and all at 10.15 Å", "energy_meV_per_magnetic_atom": 27}]}, "ground_state": {"method": "r²SCAN", "program": "dft", "energy_above_hull_meV_per_atom": 89}, "notes_on_the_results": {"notes": ["By their coarse meshes of k-points, the list's energies can be several meV off.", "Spins are opposed in half of the Mn–Mn pairs at 4.24 Å and in all at 5.99 Å. The spins form alternating (101) layers, 3.9 Å apart.", "This is the lowest state found from seven collinear starts. The list's distances and energies, per Mn, are from rougher runs with fewer k-points, on the structure relaxed from parallel spins. With the two compared states relaxed and with the full k-points, this state lies 19.9 meV per Mn below parallel spins. The list leaves out further states, from +29 up.", "In its magnetic order, a distortion strains the crystal by up to 0.3% and shifts atoms by up to 0.02 Å, which is averaged out in the structure that is given."]}}